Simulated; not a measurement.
{"formula": "CuGe3Se4", "space_group": "Pmn2_1", "property": "band gap", "method": {"name": "HSE06, without phonons or spin–orbit coupling", "program": "dft", "known_error": "In our tests HSE06 closed several narrow gaps, of up to 0.3 eV, and an optical one of 0.75 eV. A zero can also be false where the real crystal has a lower symmetry."}, "notes": ["The calculation keeps the crystal's symmetry, so it could miss a gap that needs orbitals or charges to order, or atoms to pair."], "values": {"band_gap_eV": 0.0}, "structure": {"cell": {"a": 10.267, "b": 6.008, "c": 5.955}, "sites": [["Cu", "2a", 0, 0.1753, 0], ["Ge", "2a", 0, 0.799, 0.455], ["Ge", "4b", 0.2504, 0.2998, 0.4666], ["Se", "2a", 0, 0.2318, 0.3969], ["Se", "2a", 0, 0.7893, 0.8929], ["Se", "4b", 0.2279, 0.2912, 0.8916]], "relaxed_in": "r²SCAN", "starting_structure": "a calculated one from the Alexandria database"}, "ground_state": {"method": "r²SCAN", "program": "dft", "energy_above_hull_meV_per_atom": 124, "band_gap_eV": 0.0, "magnetic_order": "none"}, "run_times": {"this_property": ["HSE06 single point with band energies (16 atoms, 75 k-points, bands at 11 k-points): 1.8 min on 16 vCPUs (AMD EPYC).", "HSE06 single point (16 atoms, 75 k-points): 47 s on 16 vCPUs (AMD EPYC).", "Together these used 42 vCPU-minutes."]}}